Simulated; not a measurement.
{"formula": "Sr2GaSn2", "space_group": "C2/m", "property": "electric field gradients and quadrupole couplings", "method": {"name": "r²SCAN", "program": "dft", "known_error": "In our tests on 74 crystals, 83 quadrupole couplings of various elements lay typically 10% from the measured ones, and within 25% four times in five, though small ones can be far off."}, "notes": ["The gradients are for atoms at rest. Vzz is the tensor's principal value of largest size. A coupling is the size of eQVzz/h, for the isotope's tabulated quadrupole moment Q (Stone, IAEA, INDC(NDS)-0833, 2021). A site's number counts its element's sites in the structure's order.", "Spin–orbit coupling is left out, which can move the gradients at and beside Sn. In our tests it moved some heavy elements' by next to nothing, and Bi's in Bi₂Se₃ by over half."], "caution": "Some of these results are doubtful; see the notes after them.", "structure": {"cell": {"a": 12.255, "b": 4.82, "c": 11.489, "beta": 116.5}, "sites": [["Sr", "4i", 0.0015, 0, 0.1671], ["Sr", "4i", 0.1793, 0, 0.6086], ["Ga", "4i", 0.3068, 0, 0.1554], ["Sn", "4i", 0.3331, 0, 0.925], ["Sn", "4i", 0.4687, 0, 0.6127]], "relaxed_in": "r²SCAN", "starting_structure": "a calculated one from the Alexandria database"}, "values": {"sites": {"Sr1": {"Vzz_1e21_V_per_m2": 2.9, "asymmetry": 0.95, "isotope": "87Sr", "quadrupole_coupling_size_MHz": 21.4, "highest_NQR_line_MHz": 3.29}, "Sr2": {"Vzz_1e21_V_per_m2": -2.18, "asymmetry": 0.87, "isotope": "87Sr", "quadrupole_coupling_size_MHz": 16.1, "highest_NQR_line_MHz": 2.51}, "Ga": {"Vzz_1e21_V_per_m2": 1.25, "asymmetry": 0.63, "Vzz_axis": "at 89° to its shortest bond (to Sn)", "isotope": "69Ga", "quadrupole_coupling_size_MHz": 5.17, "highest_NQR_line_MHz": 2.75}, "Sn1": {"Vzz_1e21_V_per_m2": 6.19, "asymmetry": 0.82}, "Sn2": {"Vzz_1e21_V_per_m2": -20.9, "asymmetry": 0.48}}}, "ground_state": {"method": "r²SCAN", "program": "dft", "energy_above_hull_meV_per_atom": 68, "magnetic_order": "none"}, "notes_on_the_results": {"notes": ["By Löwdin's projections, Ga's p orbital along the axis of Vzz holds 0.70 electrons, and the two across it 0.72 each on average. These counts move charge from anions to cations, so they compare only between sites with like neighbours, and to about 0.03 electron. In our tests an imbalance of under 0.2 electron followed the gradient poorly.", "At Sr1, Sr2, Sn1 and Sn2, a coarser mesh of k-points may change the gradient by up to a quarter, or by 0.04 × 10²¹ V/m² where it is small.", "Where the asymmetry is near 1, Vzz's sign and axis say little."]}, "run_times": {"this_property": ["r²SCAN single point with electric field gradients, 2 runs (10 atoms): 20 s (675 k-points) and 39 s (1,512 k-points) on 16 vCPUs (AMD EPYC).", "r²SCAN single point (10 atoms, 300 k-points): 12 s on 16 vCPUs (AMD EPYC).", "Together these used 19 vCPU-minutes."]}}